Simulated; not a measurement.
{"series": "CH3C* → CH2C* + H*, on the clean faces of conductors", "what_changes": "the face", "about": "These values are gathered from the members' own records, and the series may have further members that aren't given here. A pair of members is compared in the methods that have both. The methods disagree on it if two put it in opposite orders, each by more than any stated margin, and it's otherwise too close to tell if one is within that margin. Signs are counted likewise. A percentage is null where the mean size is within the margin. Agreement between methods doesn't show that they're right.", "quantities": [{"quantity": "the reaction's energy, in eV", "methods_and_checks": ["Plane-wave PAW DFT. rev-vdW-DF2 made the structures and vibrations, from starts that learned potentials proposed, and r²SCAN+rVV10, optB88-vdW and RPBE are single points on those structures. optB88-vdW is close kin to rev-vdW-DF2, so their agreement shows little, and RPBE has no dispersion, so it binds large fragments too weakly. A star marks what is adsorbed. Each fragment is alone in its cell on a clean face, where a film that grows is crowded and rough. Energies are electronic, with no zero-point energy unless they say so. Against 9 binding energies of H, O and small molecules on Ru, Rh and Ir, derived from measurements, the mean absolute error was 0.33 eV (29% of the mean size) in rev-vdW-DF2, 0.49 (43%) in r²SCAN+rVV10, 0.33 (29%) in optB88-vdW and 0.29 (25%) in RPBE. In rev-vdW-DF2, all of them were too strong. RPBE's error is mostly that of NH₃ and two alkanes, which it binds too weakly or not at all. In rev-vdW-DF2, 7 differences between them of over 0.2 eV (0.61 on average) were 25% off, and 100% had the right sign. So rev-vdW-DF2 missed our pass mark (0.2 eV and 25%, with differences under 50% off and 85% right in sign). Trends between faces are barely tested. No measured case had a halogen, a precursor or a large ligand, or was on Mo or a compound."], "members": [{"member": "Al₃Sc(111)", "rev-vdW-DF2": -0.08, "r²SCAN+rVV10": -0.12, "optB88-vdW": -0.1, "RPBE": -0.05}, {"member": "Al₃Ta(110)", "rev-vdW-DF2": 0.54, "r²SCAN+rVV10": 0.54, "optB88-vdW": 0.54, "RPBE": 0.65}, {"member": "Al₃Ti(110)", "rev-vdW-DF2": 0.25, "r²SCAN+rVV10": 0.25, "optB88-vdW": 0.28, "RPBE": 0.44}, {"member": "C49-TiSi₂(021)", "rev-vdW-DF2": 0.35, "r²SCAN+rVV10": 0.33, "optB88-vdW": 0.36, "RPBE": 0.46}, {"member": "C54-TiSi₂(111)", "rev-vdW-DF2": 0.21, "r²SCAN+rVV10": 0.23, "optB88-vdW": 0.18, "RPBE": 0.3}, {"member": "C54-TiSi₂(131)", "rev-vdW-DF2": 0.15, "r²SCAN+rVV10": 0.2, "optB88-vdW": 0.16, "RPBE": 0.22}, {"member": "Co(0001)", "rev-vdW-DF2": 0.16, "r²SCAN+rVV10": 0.04, "optB88-vdW": 0.21, "RPBE": 0.34}, {"member": "CoAl(110)", "rev-vdW-DF2": -0.2, "r²SCAN+rVV10": -0.33, "optB88-vdW": -0.13, "RPBE": -0.02}, {"member": "CoSi(100)", "rev-vdW-DF2": 0.36, "r²SCAN+rVV10": 0.42, "optB88-vdW": 0.41, "RPBE": 0.42}, {"member": "CoSi₂(110)", "rev-vdW-DF2": 0.58, "r²SCAN+rVV10": 0.66, "optB88-vdW": 0.48, "RPBE": 0.72}, {"member": "CoSi₂(111)", "rev-vdW-DF2": 0.05, "r²SCAN+rVV10": 0.0, "optB88-vdW": 0.06, "RPBE": 0.11}, {"member": "CsCl-type RuSi(110)", "rev-vdW-DF2": 0.04, "r²SCAN+rVV10": 0.0, "optB88-vdW": 0.09, "RPBE": 0.19}, {"member": "Cu(111)", "rev-vdW-DF2": 0.29, "r²SCAN+rVV10": 0.15, "optB88-vdW": 0.31, "RPBE": 0.43}, {"member": "D0₂₃-ZrAl₃(110)", "rev-vdW-DF2": -0.02, "r²SCAN+rVV10": 0.09, "optB88-vdW": 0.0, "RPBE": 0.16}, {"member": "HfN(100)", "rev-vdW-DF2": -0.07, "r²SCAN+rVV10": -0.37, "optB88-vdW": -0.29, "RPBE": -0.23}, {"member": "HfSi(210)", "rev-vdW-DF2": 0.21, "r²SCAN+rVV10": 0.26, "optB88-vdW": 0.21, "RPBE": 0.3}, {"member": "Ir(100)", "rev-vdW-DF2": 0.09, "r²SCAN+rVV10": 0.0, "optB88-vdW": 0.16, "RPBE": 0.24}, {"member": "Ir(111)", "rev-vdW-DF2": 0.2, "r²SCAN+rVV10": 0.08, "optB88-vdW": 0.26, "RPBE": 0.36}, {"member": "Ir(211)", "rev-vdW-DF2": -0.16, "r²SCAN+rVV10": -0.29, "optB88-vdW": -0.09, "RPBE": -0.04}, {"member": "IrAl(110)", "rev-vdW-DF2": 0.03, "r²SCAN+rVV10": 0.01, "optB88-vdW": 0.03, "RPBE": 0.19}, {"member": "IrSi(011)", "rev-vdW-DF2": -0.02, "r²SCAN+rVV10": -0.14, "optB88-vdW": 0.09, "RPBE": 0.14}, {"member": "MnP-type RhSi(011)", "rev-vdW-DF2": -0.04, "r²SCAN+rVV10": -0.19, "optB88-vdW": -0.03, "RPBE": -0.08}, {"member": "Mo(110)", "rev-vdW-DF2": -0.14, "r²SCAN+rVV10": -0.2, "optB88-vdW": -0.08, "RPBE": 0.08}, {"member": "Mo(111)", "rev-vdW-DF2": -0.29, "r²SCAN+rVV10": -0.34, "optB88-vdW": -0.29, "RPBE": -0.29}, {"member": "Mo(321)", "rev-vdW-DF2": -0.57, "r²SCAN+rVV10": -0.69, "optB88-vdW": -0.53, "RPBE": -0.46}, {"member": "Mo₃Si(110)", "rev-vdW-DF2": 0.27, "r²SCAN+rVV10": 0.27, "optB88-vdW": 0.32, "RPBE": 0.46}, {"member": "Mo₅Si₃(110)", "rev-vdW-DF2": 0.05, "r²SCAN+rVV10": -0.02, "optB88-vdW": 0.05, "RPBE": 0.09}, {"member": "NbSi₂(10-12)", "rev-vdW-DF2": 0.03, "r²SCAN+rVV10": 0.04, "optB88-vdW": 0.1, "RPBE": 0.24}, {"member": "Ni(111)", "rev-vdW-DF2": 0.23, "r²SCAN+rVV10": 0.14, "optB88-vdW": 0.28, "RPBE": 0.43}, {"member": "NiAl(100)", "rev-vdW-DF2": 0.03, "r²SCAN+rVV10": -0.07, "optB88-vdW": 0.02, "RPBE": 0.3}, {"member": "NiAl(110)", "rev-vdW-DF2": 0.25, "r²SCAN+rVV10": 0.12, "optB88-vdW": 0.33, "RPBE": 0.4}, {"member": "NiSi(010)", "rev-vdW-DF2": -0.18, "r²SCAN+rVV10": -0.32, "optB88-vdW": -0.16, "RPBE": -0.02}, {"member": "NiSi(111)", "rev-vdW-DF2": -0.26, "r²SCAN+rVV10": -0.45, "optB88-vdW": -0.26, "RPBE": -0.15}, {"member": "NiSi₂(111)", "rev-vdW-DF2": -0.01, "r²SCAN+rVV10": -0.16, "optB88-vdW": -0.01, "RPBE": 0.06}, {"member": "Ni₂Al₃(10-11)", "rev-vdW-DF2": 0.29, "r²SCAN+rVV10": 0.32, "optB88-vdW": 0.25, "RPBE": 0.35}, {"member": "Pt(111)", "rev-vdW-DF2": 0.35, "r²SCAN+rVV10": 0.18, "optB88-vdW": 0.46, "RPBE": 0.59}, {"member": "PtSi(011)", "note": "CH3C* moves an atom of the slab by 0.78 Å, so it doesn't simply lie on the face as that was cut. CH2C* moves an atom of the slab by 1.03 Å, so it doesn't simply lie on the face as that was cut.", "rev-vdW-DF2": -0.02, "r²SCAN+rVV10": -0.12, "optB88-vdW": -0.06, "RPBE": -0.24}, {"member": "Rh(100)", "rev-vdW-DF2": 0.14, "r²SCAN+rVV10": 0.06, "optB88-vdW": 0.19, "RPBE": 0.3}, {"member": "Rh(111)", "rev-vdW-DF2": 0.23, "r²SCAN+rVV10": 0.14, "optB88-vdW": 0.3, "RPBE": 0.42}, {"member": "Rh(211)", "rev-vdW-DF2": -0.05, "r²SCAN+rVV10": -0.18, "optB88-vdW": 0.05, "RPBE": 0.29}, {"member": "RhAl(110)", "rev-vdW-DF2": -0.04, "r²SCAN+rVV10": -0.06, "optB88-vdW": -0.03, "RPBE": 0.21}, {"member": "Ru(0001)", "rev-vdW-DF2": -0.1, "r²SCAN+rVV10": -0.18, "optB88-vdW": -0.01, "RPBE": 0.08}, {"member": "Ru(10-11)", "rev-vdW-DF2": 0.04, "r²SCAN+rVV10": -0.03, "optB88-vdW": 0.12, "RPBE": 0.21}, {"member": "Ru(10-15)", "rev-vdW-DF2": -0.45, "r²SCAN+rVV10": -0.53, "optB88-vdW": -0.39, "RPBE": -0.31}, {"member": "RuAl(100)", "rev-vdW-DF2": 0.16, "r²SCAN+rVV10": 0.22, "optB88-vdW": 0.13, "RPBE": 0.19}, {"member": "RuAl(110)", "rev-vdW-DF2": 0.1, "r²SCAN+rVV10": 0.05, "optB88-vdW": 0.17, "RPBE": 0.24}, {"member": "ScSi(010)", "rev-vdW-DF2": 0.1, "r²SCAN+rVV10": 0.05, "optB88-vdW": 0.03, "RPBE": 0.09}, {"member": "TaSi₂(10-12)", "rev-vdW-DF2": 0.12, "r²SCAN+rVV10": 0.09, "optB88-vdW": 0.19, "RPBE": 0.33}, {"member": "TiN(100)", "rev-vdW-DF2": 0.55, "r²SCAN+rVV10": 0.47, "optB88-vdW": 0.48, "RPBE": 0.61}, {"member": "TiSi(210)", "rev-vdW-DF2": 0.32, "r²SCAN+rVV10": 0.39, "optB88-vdW": 0.32, "RPBE": 0.4}, {"member": "Ti₅Si₃(0001)", "note": "CH3C* has no spin in r²SCAN+rVV10, which would make the slab a stronger magnet. Its energy includes rev-vdW-DF2's change with spin less the clean slab's, of -0.02 eV. CH3C* had the program's warning on its electronic state: unconfirmed state. CH2C* has no spin in r²SCAN+rVV10, which would make the slab a stronger magnet. Its energy includes rev-vdW-DF2's change with spin less the clean slab's, of -0.01 eV. CH2C* had the program's warning on its electronic state: changed order, unconfirmed state. CH2C* has an atom of C sunk below the slab's outer ones, and lies 0.22 eV in rev-vdW-DF2 under its lowest pose without that. Sites under a face weren't sought, so another face's or fragment's may have been missed. H* has no spin in r²SCAN+rVV10, which would make the slab a stronger magnet. Its energy includes rev-vdW-DF2's change with spin less the clean slab's, of -0.03 eV. H* had the program's warning on its electronic state: changed order, unconfirmed state.", "rev-vdW-DF2": -0.97, "r²SCAN+rVV10": -0.98, "optB88-vdW": -0.83, "RPBE": -0.24}, {"member": "W(110)", "rev-vdW-DF2": -0.08, "r²SCAN+rVV10": -0.2, "optB88-vdW": 0.02, "RPBE": 0.13}, {"member": "ZrSi₂(021)", "rev-vdW-DF2": 0.16, "r²SCAN+rVV10": 0.22, "optB88-vdW": 0.15, "RPBE": 0.39}, {"member": "hexagonal MoSi₂(10-11)", "rev-vdW-DF2": -0.16, "r²SCAN+rVV10": -0.16, "optB88-vdW": -0.18, "RPBE": -0.04}, {"member": "tetragonal MoSi₂(110)", "rev-vdW-DF2": 0.33, "r²SCAN+rVV10": 0.4, "optB88-vdW": 0.34, "RPBE": 0.53}, {"member": "tetragonal MoSi₂(112)", "note": "CH2C* moves distant atoms of the slab by up to 0.45 Å, so its energy may include a change of the face itself.", "rev-vdW-DF2": 0.13, "r²SCAN+rVV10": 0.08, "optB88-vdW": 0.14, "RPBE": 0.24}, {"member": "tetragonal WSi₂(112)", "note": "CH2C* moves distant atoms of the slab by up to 0.43 Å, so its energy may include a change of the face itself.", "rev-vdW-DF2": 0.15, "r²SCAN+rVV10": 0.09, "optB88-vdW": 0.17, "RPBE": 0.26}, {"member": "β-Mo₂N(001)", "rev-vdW-DF2": -0.2, "r²SCAN+rVV10": -0.18, "optB88-vdW": -0.14, "RPBE": -0.11}, {"member": "γ-TiAl(110)", "rev-vdW-DF2": 0.0, "r²SCAN+rVV10": 0.02, "optB88-vdW": 0.0, "RPBE": 0.12}, {"member": "δ-Ni₂Si(100)", "rev-vdW-DF2": 0.06, "r²SCAN+rVV10": 0.1, "optB88-vdW": 0.08, "RPBE": 0.05}, {"member": "ε-TaN(10-11)", "rev-vdW-DF2": -0.41, "r²SCAN+rVV10": -0.38, "optB88-vdW": -0.4, "RPBE": -0.26}, {"member": "η₂-CuAl(001)", "rev-vdW-DF2": 0.47, "r²SCAN+rVV10": 0.75, "optB88-vdW": 0.31, "RPBE": 0.44}, {"member": "θ-CuAl₂(001)", "rev-vdW-DF2": 0.71, "r²SCAN+rVV10": 0.73, "optB88-vdW": 0.67, "RPBE": 0.82}, {"member": "θ-CuAl₂(101)", "note": "CH2C* moves an atom of the slab by 0.76 Å, so it doesn't simply lie on the face as that was cut.", "rev-vdW-DF2": 0.14, "r²SCAN+rVV10": 0.1, "optB88-vdW": 0.12, "RPBE": 0.22}], "agreement": {"margin": 0.05, "all methods but RPBE": {"on_each_member's_sign": {"agree": 43, "disagree": 1, "too_close_to_tell": 20}, "on_each_pair's_order": {"agree": 1513, "disagree": 74, "too_close_to_tell": 429}}, "all methods": {"on_each_member's_sign": {"agree": 36, "disagree": 8, "too_close_to_tell": 20}, "on_each_pair's_order": {"agree": 1418, "disagree": 154, "too_close_to_tell": 444}}, "r²SCAN+rVV10 against rev-vdW-DF2": {"on_each_member's_sign": {"agree": 45, "disagree": 0, "too_close_to_tell": 19}, "on_each_pair's_order": {"agree": 1620, "disagree": 31, "too_close_to_tell": 365}, "mean_difference": -0.0437, "mean_absolute_difference_as_percent_of_the_mean_size": 36.9, "mean_absolute_difference_in_changes_between_members_as_percent_of_their_mean_size": 32.6}, "optB88-vdW against rev-vdW-DF2": {"on_each_member's_sign": {"agree": 46, "disagree": 0, "too_close_to_tell": 18}, "on_each_pair's_order": {"agree": 1644, "disagree": 13, "too_close_to_tell": 359}, "mean_difference": 0.0189, "mean_absolute_difference_as_percent_of_the_mean_size": 22.1, "mean_absolute_difference_in_changes_between_members_as_percent_of_their_mean_size": 21.7}, "RPBE against rev-vdW-DF2": {"on_each_member's_sign": {"agree": 40, "disagree": 3, "too_close_to_tell": 21}, "on_each_pair's_order": {"agree": 1560, "disagree": 60, "too_close_to_tell": 396}, "mean_difference": 0.13, "mean_absolute_difference_as_percent_of_the_mean_size": 68.8, "mean_absolute_difference_in_changes_between_members_as_percent_of_their_mean_size": 39.2}}}, {"quantity": "the barrier, as the rise from the reactants to the highest of them, the top and the products, in eV", "methods_and_checks": ["Plane-wave PAW DFT. rev-vdW-DF2 made the structures and vibrations, from starts that learned potentials proposed, and r²SCAN+rVV10, optB88-vdW and RPBE are single points on those structures. optB88-vdW is close kin to rev-vdW-DF2, so their agreement shows little, and RPBE has no dispersion, so it binds large fragments too weakly. A star marks what is adsorbed. Each fragment is alone in its cell on a clean face, where a film that grows is crowded and rough. Energies are electronic, with no zero-point energy unless they say so. Against 15 barriers of small molecules on Ru, Rh, Ir and NiAl, derived from measurements (three are those of functionals that match molecular beams, one of them RPBE), the mean absolute error was 0.41 eV (46% of the mean size) in rev-vdW-DF2, 0.50 (55%) in r²SCAN+rVV10, 0.35 (39%) in optB88-vdW and 0.16 (18%) in RPBE. On average rev-vdW-DF2 put the 7 from the gas 0.56 eV (77%) too low, the 5 splittings on the surface 0.29 eV (31%) too low and the 3 recombinations 0.28 eV (22%) too high. In rev-vdW-DF2, 29 differences between them of over 0.2 eV (0.87 on average) were 58% off, and 86% had the right sign. So rev-vdW-DF2 missed our pass mark (0.2 eV and 25%, with differences under 50% off and 85% right in sign). RPBE met it. Trends between faces are barely tested. No measured case had a halogen, a precursor or a large ligand, or was on Mo or a silicide."], "members": [{"member": "Al₃Sc(111)", "rev-vdW-DF2": 0.63, "r²SCAN+rVV10": 0.68, "optB88-vdW": 0.65, "RPBE": 0.7}, {"member": "Al₃Ta(110)", "rev-vdW-DF2": 1.18, "r²SCAN+rVV10": 1.15, "optB88-vdW": 1.21, "RPBE": 1.35}, {"member": "Al₃Ti(110)", "rev-vdW-DF2": 0.68, "r²SCAN+rVV10": 0.67, "optB88-vdW": 0.7, "RPBE": 0.85}, {"member": "C49-TiSi₂(021)", "rev-vdW-DF2": 1.06, "r²SCAN+rVV10": 1.19, "optB88-vdW": 1.11, "RPBE": 1.28}, {"member": "C54-TiSi₂(111)", "rev-vdW-DF2": 0.64, "r²SCAN+rVV10": 0.68, "optB88-vdW": 0.65, "RPBE": 0.73}, {"member": "C54-TiSi₂(131)", "rev-vdW-DF2": 0.55, "r²SCAN+rVV10": 0.55, "optB88-vdW": 0.61, "RPBE": 0.62}, {"member": "Co(0001)", "rev-vdW-DF2": 0.68, "r²SCAN+rVV10": 0.67, "optB88-vdW": 0.76, "RPBE": 0.89}, {"member": "CoAl(110)", "rev-vdW-DF2": 0.66, "r²SCAN+rVV10": 0.57, "optB88-vdW": 0.75, "RPBE": 0.83}, {"member": "CoSi(100)", "rev-vdW-DF2": 0.69, "r²SCAN+rVV10": 0.68, "optB88-vdW": 0.76, "RPBE": 0.84}, {"member": "CoSi₂(110)", "rev-vdW-DF2": 0.98, "r²SCAN+rVV10": 0.99, "optB88-vdW": 1.04, "RPBE": 1.1}, {"member": "CoSi₂(111)", "rev-vdW-DF2": 0.91, "r²SCAN+rVV10": 0.96, "optB88-vdW": 0.93, "RPBE": 1.03}, {"member": "CsCl-type RuSi(110)", "rev-vdW-DF2": 0.46, "r²SCAN+rVV10": 0.41, "optB88-vdW": 0.54, "RPBE": 0.6}, {"member": "Cu(111)", "rev-vdW-DF2": 1.15, "r²SCAN+rVV10": 1.06, "optB88-vdW": 1.23, "RPBE": 1.36}, {"member": "D0₂₃-ZrAl₃(110)", "rev-vdW-DF2": 0.58, "r²SCAN+rVV10": 0.69, "optB88-vdW": 0.62, "RPBE": 0.79}, {"member": "HfN(100)", "rev-vdW-DF2": 0.66, "r²SCAN+rVV10": 0.67, "optB88-vdW": 0.66, "RPBE": 0.75}, {"member": "HfSi(210)", "rev-vdW-DF2": 0.57, "r²SCAN+rVV10": 0.62, "optB88-vdW": 0.61, "RPBE": 0.65}, {"member": "Ir(100)", "rev-vdW-DF2": 0.8, "r²SCAN+rVV10": 0.78, "optB88-vdW": 0.87, "RPBE": 0.92}, {"member": "Ir(111)", "rev-vdW-DF2": 0.93, "r²SCAN+rVV10": 0.85, "optB88-vdW": 1.02, "RPBE": 1.09}, {"member": "Ir(211)", "rev-vdW-DF2": 0.59, "r²SCAN+rVV10": 0.5, "optB88-vdW": 0.68, "RPBE": 0.71}, {"member": "IrAl(110)", "rev-vdW-DF2": 0.82, "r²SCAN+rVV10": 0.81, "optB88-vdW": 0.83, "RPBE": 1.09}, {"member": "IrSi(011)", "rev-vdW-DF2": 0.69, "r²SCAN+rVV10": 0.56, "optB88-vdW": 0.85, "RPBE": 0.99}, {"member": "MnP-type RhSi(011)", "rev-vdW-DF2": 0.58, "r²SCAN+rVV10": 0.55, "optB88-vdW": 0.66, "RPBE": 0.75}, {"member": "Mo(110)", "rev-vdW-DF2": 0.54, "r²SCAN+rVV10": 0.55, "optB88-vdW": 0.6, "RPBE": 0.68}, {"member": "Mo(111)", "rev-vdW-DF2": 0.33, "r²SCAN+rVV10": 0.34, "optB88-vdW": 0.38, "RPBE": 0.38}, {"member": "Mo(321)", "rev-vdW-DF2": 0.27, "r²SCAN+rVV10": 0.27, "optB88-vdW": 0.3, "RPBE": 0.29}, {"member": "Mo₃Si(110)", "rev-vdW-DF2": 0.55, "r²SCAN+rVV10": 0.56, "optB88-vdW": 0.61, "RPBE": 0.7}, {"member": "Mo₅Si₃(110)", "rev-vdW-DF2": 0.57, "r²SCAN+rVV10": 0.52, "optB88-vdW": 0.62, "RPBE": 0.62}, {"member": "NbSi₂(10-12)", "rev-vdW-DF2": 0.81, "r²SCAN+rVV10": 0.86, "optB88-vdW": 0.88, "RPBE": 1.0}, {"member": "Ni(111)", "rev-vdW-DF2": 0.91, "r²SCAN+rVV10": 0.85, "optB88-vdW": 0.99, "RPBE": 1.11}, {"member": "NiAl(100)", "rev-vdW-DF2": 1.3, "r²SCAN+rVV10": 1.39, "optB88-vdW": 1.29, "RPBE": 1.48}, {"member": "NiAl(110)", "rev-vdW-DF2": 0.85, "r²SCAN+rVV10": 0.77, "optB88-vdW": 0.94, "RPBE": 1.0}, {"member": "NiSi(010)", "rev-vdW-DF2": 0.58, "r²SCAN+rVV10": 0.55, "optB88-vdW": 0.66, "RPBE": 0.74}, {"member": "NiSi(111)", "rev-vdW-DF2": 0.89, "r²SCAN+rVV10": 0.83, "optB88-vdW": 0.9, "RPBE": 1.04}, {"member": "NiSi₂(111)", "rev-vdW-DF2": 0.97, "r²SCAN+rVV10": 0.96, "optB88-vdW": 1.0, "RPBE": 1.07}, {"member": "Ni₂Al₃(10-11)", "rev-vdW-DF2": 1.29, "r²SCAN+rVV10": 1.38, "optB88-vdW": 1.27, "RPBE": 1.38}, {"member": "Pt(111)", "rev-vdW-DF2": 1.11, "r²SCAN+rVV10": 1.0, "optB88-vdW": 1.22, "RPBE": 1.35}, {"member": "PtSi(011)", "note": "CH3C* moves an atom of the slab by 0.78 Å, so it doesn't simply lie on the face as that was cut. CH2C* moves an atom of the slab by 1.03 Å, so it doesn't simply lie on the face as that was cut.", "rev-vdW-DF2": 0.9, "r²SCAN+rVV10": 0.95, "optB88-vdW": 0.98, "RPBE": 0.93}, {"member": "Rh(100)", "rev-vdW-DF2": 0.69, "r²SCAN+rVV10": 0.65, "optB88-vdW": 0.75, "RPBE": 0.82}, {"member": "Rh(111)", "rev-vdW-DF2": 0.87, "r²SCAN+rVV10": 0.82, "optB88-vdW": 0.96, "RPBE": 1.05}, {"member": "Rh(211)", "rev-vdW-DF2": 0.68, "r²SCAN+rVV10": 0.64, "optB88-vdW": 0.76, "RPBE": 0.81}, {"member": "RhAl(110)", "rev-vdW-DF2": 0.63, "r²SCAN+rVV10": 0.61, "optB88-vdW": 0.64, "RPBE": 0.87}, {"member": "Ru(0001)", "rev-vdW-DF2": 0.47, "r²SCAN+rVV10": 0.42, "optB88-vdW": 0.56, "RPBE": 0.64}, {"member": "Ru(10-11)", "rev-vdW-DF2": 0.61, "r²SCAN+rVV10": 0.6, "optB88-vdW": 0.67, "RPBE": 0.72}, {"member": "Ru(10-15)", "rev-vdW-DF2": 0.46, "r²SCAN+rVV10": 0.45, "optB88-vdW": 0.46, "RPBE": 0.37}, {"member": "RuAl(100)", "rev-vdW-DF2": 0.7, "r²SCAN+rVV10": 0.78, "optB88-vdW": 0.68, "RPBE": 0.79}, {"member": "RuAl(110)", "rev-vdW-DF2": 0.63, "r²SCAN+rVV10": 0.62, "optB88-vdW": 0.71, "RPBE": 0.75}, {"member": "ScSi(010)", "rev-vdW-DF2": 0.89, "r²SCAN+rVV10": 0.92, "optB88-vdW": 0.85, "RPBE": 0.87}, {"member": "TaSi₂(10-12)", "rev-vdW-DF2": 0.84, "r²SCAN+rVV10": 0.87, "optB88-vdW": 0.9, "RPBE": 1.02}, {"member": "TiN(100)", "note": "On a rigid slab the saddle has no imaginary mode, so its lowest one is left out of the rates.", "rev-vdW-DF2": 0.96, "r²SCAN+rVV10": 0.96, "optB88-vdW": 0.94, "RPBE": 1.07}, {"member": "TiSi(210)", "rev-vdW-DF2": 0.61, "r²SCAN+rVV10": 0.68, "optB88-vdW": 0.64, "RPBE": 0.65}, {"member": "Ti₅Si₃(0001)", "note": "CH3C* has no spin in r²SCAN+rVV10, which would make the slab a stronger magnet. Its energy includes rev-vdW-DF2's change with spin less the clean slab's, of -0.02 eV. CH3C* had the program's warning on its electronic state: unconfirmed state. CH2C* has no spin in r²SCAN+rVV10, which would make the slab a stronger magnet. Its energy includes rev-vdW-DF2's change with spin less the clean slab's, of -0.01 eV. CH2C* had the program's warning on its electronic state: changed order, unconfirmed state. CH2C* has an atom of C sunk below the slab's outer ones, and lies 0.22 eV in rev-vdW-DF2 under its lowest pose without that. Sites under a face weren't sought, so another face's or fragment's may have been missed. H* has no spin in r²SCAN+rVV10, which would make the slab a stronger magnet. Its energy includes rev-vdW-DF2's change with spin less the clean slab's, of -0.03 eV. H* had the program's warning on its electronic state: changed order, unconfirmed state. The top has no spin in r²SCAN+rVV10, which would make the slab a stronger magnet. Its energy includes rev-vdW-DF2's change with spin less the clean slab's, of -0.02 eV. The top had the program's warning on its electronic state: unconfirmed state. ", "rev-vdW-DF2": 0.81, "r²SCAN+rVV10": 0.87, "optB88-vdW": 0.83, "RPBE": 0.87}, {"member": "W(110)", "rev-vdW-DF2": 0.58, "r²SCAN+rVV10": 0.59, "optB88-vdW": 0.64, "RPBE": 0.72}, {"member": "ZrSi₂(021)", "rev-vdW-DF2": 0.81, "r²SCAN+rVV10": 0.92, "optB88-vdW": 0.83, "RPBE": 1.03}, {"member": "hexagonal MoSi₂(10-11)", "rev-vdW-DF2": 0.42, "r²SCAN+rVV10": 0.45, "optB88-vdW": 0.42, "RPBE": 0.54}, {"member": "tetragonal MoSi₂(110)", "rev-vdW-DF2": 0.55, "r²SCAN+rVV10": 0.54, "optB88-vdW": 0.62, "RPBE": 0.82}, {"member": "tetragonal MoSi₂(112)", "note": "CH2C* moves distant atoms of the slab by up to 0.45 Å, so its energy may include a change of the face itself.", "rev-vdW-DF2": 1.3, "r²SCAN+rVV10": 1.39, "optB88-vdW": 1.31, "RPBE": 1.36}, {"member": "tetragonal WSi₂(112)", "note": "CH2C* moves distant atoms of the slab by up to 0.43 Å, so its energy may include a change of the face itself.", "rev-vdW-DF2": 1.28, "r²SCAN+rVV10": 1.37, "optB88-vdW": 1.29, "RPBE": 1.34}, {"member": "β-Mo₂N(001)", "rev-vdW-DF2": 0.36, "r²SCAN+rVV10": 0.38, "optB88-vdW": 0.37, "RPBE": 0.39}, {"member": "γ-TiAl(110)", "rev-vdW-DF2": 0.86, "r²SCAN+rVV10": 0.91, "optB88-vdW": 0.93, "RPBE": 1.01}, {"member": "δ-Ni₂Si(100)", "rev-vdW-DF2": 0.44, "r²SCAN+rVV10": 0.46, "optB88-vdW": 0.47, "RPBE": 0.5}, {"member": "ε-TaN(10-11)", "note": "The saddle's mode hardly changes the reacting C–H distance, so it's mainly another motion, such as a turn, a slide or an approach to the slab. ", "rev-vdW-DF2": 0.83, "r²SCAN+rVV10": 0.9, "optB88-vdW": 0.78, "RPBE": 0.96}, {"member": "η₂-CuAl(001)", "rev-vdW-DF2": 1.28, "r²SCAN+rVV10": 1.32, "optB88-vdW": 1.27, "RPBE": 1.38}, {"member": "θ-CuAl₂(001)", "note": "The top moves distant atoms of the slab by up to 0.46 Å, so its energy may include a change of the face itself.", "rev-vdW-DF2": 1.32, "r²SCAN+rVV10": 1.43, "optB88-vdW": 1.29, "RPBE": 1.46}, {"member": "θ-CuAl₂(101)", "note": "CH2C* moves an atom of the slab by 0.76 Å, so it doesn't simply lie on the face as that was cut.", "rev-vdW-DF2": 1.03, "r²SCAN+rVV10": 0.91, "optB88-vdW": 1.09, "RPBE": 1.16}], "agreement": {"margin": 0.05, "all methods but RPBE": {"on_each_member's_sign": {"agree": 64, "disagree": 0}, "on_each_pair's_order": {"agree": 1534, "disagree": 53, "too_close_to_tell": 429}}, "all methods": {"on_each_member's_sign": {"agree": 64, "disagree": 0}, "on_each_pair's_order": {"agree": 1476, "disagree": 104, "too_close_to_tell": 436}}, "r²SCAN+rVV10 against rev-vdW-DF2": {"on_each_member's_sign": {"agree": 64, "disagree": 0}, "on_each_pair's_order": {"agree": 1620, "disagree": 13, "too_close_to_tell": 383}, "mean_difference": 0.00406, "mean_absolute_difference_as_percent_of_the_mean_size": 6.3, "mean_absolute_difference_in_changes_between_members_as_percent_of_their_mean_size": 23.6}, "optB88-vdW against rev-vdW-DF2": {"on_each_member's_sign": {"agree": 64, "disagree": 0}, "on_each_pair's_order": {"agree": 1645, "disagree": 1, "too_close_to_tell": 370}, "mean_difference": 0.0433, "mean_absolute_difference_as_percent_of_the_mean_size": 6.4, "mean_absolute_difference_in_changes_between_members_as_percent_of_their_mean_size": 15.7}, "RPBE against rev-vdW-DF2": {"on_each_member's_sign": {"agree": 64, "disagree": 0}, "on_each_pair's_order": {"agree": 1605, "disagree": 21, "too_close_to_tell": 390}, "mean_difference": 0.131, "mean_absolute_difference_as_percent_of_the_mean_size": 17.5, "mean_absolute_difference_in_changes_between_members_as_percent_of_their_mean_size": 27.0}}}]}